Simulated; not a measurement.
{"formula": "Na2InGaO4", "space_group": "P2/m", "property": "Bader charges", "method": {"name": "r²SCAN, with Bader's analysis of the density", "program": "our DFT code", "known_error": "In our tests on over 100 crystals, our DFT code's and VASP's mean charges of an element differed by 0.01 e in the median, and by about 0.3 e at most, in perchlorates, where our DFT code's match a calculation with all the electrons."}, "notes": ["A Bader charge is not an oxidation state: in a salt it's usually smaller, and in an alloy it also counts how the atoms share the space.", "Our own script averages the atoms' charges, and gives any maximum of the density on a bond between two like atoms of a non-metal or metalloid to those atoms.", "The remaining notes are on the crystal's structure and ground state.", "The gap in r²SCAN is typically 20 to 30% too narrow, by our tests."], "values": {"mean_charges_e": {"Na": 0.86, "In": 1.88, "Ga": 1.92, "O": -1.38}, "mean_basin_volumes_Å3": {"Na": 7.8, "In": 11.5, "Ga": 7.6, "O": 14.0}}, "structure": {"cell": {"a": 5.4, "b": 3.116, "c": 5.669, "beta": 108.4}, "sites": [["Na", "1a", 0, 0, 0], ["Na", "1e", 0.5, 0.5, 0], ["In", "1f", 0, 0.5, 0.5], ["Ga", "1g", 0.5, 0, 0.5], ["O", "2m", 0.2563, 0, 0.708], ["O", "2n", 0.2805, 0.5, 0.2966]], "relaxed_in": "r²SCAN", "starting_structure": "a calculated one from the Alexandria database"}, "ground_state": {"method": "r²SCAN", "program": "our DFT code", "energy_above_hull_meV_per_atom": 42, "magnetic_order": "none"}, "run_times": {"this_property": ["Our DFT code, r²SCAN single point with Bader charges (8 atoms, 420 k-points): 26 s on 4 vCPUs (Intel Xeon)."]}}